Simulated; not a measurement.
{"formula": "Dy2V2O7", "space_group": "Fd-3m", "property": "effective masses", "method": {"name": "r²SCAN+U without spin–orbit coupling or phonons, as the bare bands' conductivity masses, averaged over each edge's carriers at 300 K", "program": "Our DFT code and BoltzTraP2 26.3.1"}, "notes": ["The distance to the next band is the least at one k-point, among the states within 0.1 eV of the edge.", "A density-of-states mass is that of one band with both spins which would hold as many carriers.", "Real 4f levels, which are left out, can lie within the gap, and then take the place of a band edge.", "The moments are held in their order, which a real crystal may have lost at 300 K. Another order, even of nearly the same energy, can halve or double a heavy mass.", "These masses can depend strongly on the U, and with the same U two codes differed by a quarter in one of our tests. Real carriers in such a crystal may hop as small polarons, which are left out.", "The remaining notes are on the crystal's structure and ground state.", "Dy is calculated as trivalent, with its 4f electrons held in the core, so their moment and levels are left out. Its PAW file is pslibrary's, regenerated with an added f projector that was set by agreement with VASP.", "r²SCAN+U can choose the wrong magnetic order, or give one to a crystal that really has none.", "A U can give moments to a compound with one d electron that really has none, as it does the metal SrVO₃, and VO₂, whose ions really pair."], "caution": "Some of these results are doubtful; see the notes after them.", "structure": {"origin_choice": 2, "cell": {"a": 9.994}, "sites": [["Dy", "16c", 0, 0, 0], ["V", "16d", 0.5, 0.5, 0.5], ["O", "8a", 0.125, 0.125, 0.125], ["O", "48f", 0.4197, 0.125, 0.125]], "relaxed_in": "r²SCAN+U (U = 1 eV on V)", "starting_structure": "a calculated one from the Materials Project"}, "values": {"electron_mass_mₑ": 0.6, "electron_density_of_states_mass_mₑ": 0.57, "effective_density_of_conduction_states_at_300_K_per_cm3": 1.1e+19, "conduction_bottom_at": "Γ", "distance_to_the_next_conduction_band_of_its_spin_eV": 0.0, "distance_to_the_conduction_bottom_of_the_other_spin_eV": 1.01, "hole_mass_mₑ": 8.3, "hole_density_of_states_mass_mₑ": 15, "effective_density_of_valence_states_at_300_K_per_cm3": 1.5e+21, "valence_top_at": "W", "distance_to_the_next_valence_band_of_its_spin_eV": 0.0, "distance_to_the_valence_top_of_the_other_spin_eV": 1.3}, "ground_state": {"method": "r²SCAN+U", "program": "our DFT code", "energy_above_hull_meV_per_atom": 46, "magnetic_order_without_4f_moments": "ferromagnetic"}, "notes_on_the_results": {"notes": ["Two bands of one spin meet at the conduction bottom.", "Two bands of one spin meet at the valence top.", "The gap of these bands, 0.48 eV, is well under HSE06's, 2.03, but HSE06 can overstate the gaps of such compounds, so either may be the nearer.", "The real crystal may be a metal, without these band edges.", "The remaining notes are on the crystal's structure and ground state.", "Learned potentials relaxed some other structures of this formula and put them higher, and DFT didn't calculate them, so one may still be lower."], "on_the_method": {"known_error": "We have no test on magnets or on bands as narrow as its holes', whose masses depend strongly on the functional and the U, and whose real carriers often hop as small polarons."}}, "run_times": {"this_property": ["Our DFT code, r²SCAN+U single point with band energies, 6 runs (22 atoms, 6×6×6 k-mesh, spin-polarised): from 11 s (bands at 10 k-points) to 58 s (bands at 320 k-points) on 16 vCPUs (AMD EPYC), summing to 2.9 min.", "Our DFT code, r²SCAN+U single point with band energies (22 atoms, 6×6×6 k-mesh, bands at 1 k-point, spin-polarised): 25 s on 4 vCPUs (AMD EPYC).", "BoltzTraP2, band interpolation and Boltzmann transport (22 atoms, 6 bands, 166 irreducible k-points): 7 s on 4 vCPUs (AMD EPYC).", "Together these used 48 vCPU-minutes."]}}